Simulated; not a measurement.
{"fragment": "CH3NH", "formula": "CH4N", "face": "NiSi(010)", "about": "Part of a network of reactions for the thermal atomic layer deposition of NiSi on itself. The slab was cut from the crystal at rev-vdW-DF2's lattice (a = 5.156, b = 3.364, c = 5.600 Å), and is 6.7 Å thick, with its lowest 40% of atoms held and Ni and Si outermost. In rev-vdW-DF2 its surface energy is 16% above that of the lowest face that was tried, (111), at chemical potentials midway between those of the film's equilibria with its two neighbouring solids. In rev-vdW-DF2's tests of this slab with Cl, CO and an adatom, a finer k-mesh than the energies' moved an energy of adsorption by up to 0.01 eV (0.9%), a wider cell (where the site was the same) by 0.05 eV (3.9%), and more held layers by 0.03 eV (2.3%), where the percentages are of those energies' mean size. Large adsorbates in the wide cell also shift the top atoms sideways, by up to 0.5 Å, which those tests don't cover. ", "method": "Plane-wave PAW DFT. rev-vdW-DF2 made the structures and vibrations, from starts that learned potentials proposed, and r²SCAN+rVV10, optB88-vdW and RPBE are single points on those structures. optB88-vdW is close kin to rev-vdW-DF2, so their agreement shows little, and RPBE has no dispersion, so it binds large fragments too weakly. A star marks what is adsorbed. Each fragment is alone in its cell on a clean face, where a film that grows is crowded and rough. Energies are electronic, with no zero-point energy unless they say so. The slab is Ni40Si40, with its lowest 32 atoms held, in a cell of 1.16 nm² by 22.5 Å, with a dipole correction. Its k-mesh is 2×2 shifted for structures and 3×3 shifted for energies, which are extrapolated from a Gaussian smearing of 0.2 eV. Each energy had a search for lower electronic states. rev-vdW-DF2's also tested for a magnet, and the other methods have spin only where it found one. Free molecules and solids were relaxed in rev-vdW-DF2 too, in cells and meshes of their own, and each method has one cutoff for them and the slab. Atoms count as bonded within 1.22 times the sum of their covalent radii plus 0.1 Å, and hollows of different stacking aren't told apart. Wavenumbers are with the slab held still, so by the reduced mass the stretch of a bond to one of its atoms is too low, by up to about half where that atom is much the lighter.", "search": "The learned potential PET-MAD relaxed 40 starts, which were made by docking it at random sites. It then tried 16 changes to the lowest. Another learned potential relaxed 96 more starts. DFT relaxed 5 of the proposed structures.", "known_errors": ["Against 9 binding energies of H, O and small molecules on Ru, Rh and Ir, derived from measurements, the mean absolute error was 0.33 eV (29% of the mean size) in rev-vdW-DF2, 0.49 (43%) in r²SCAN+rVV10, 0.33 (29%) in optB88-vdW and 0.29 (25%) in RPBE. In rev-vdW-DF2, all of them were too strong. RPBE's error is mostly that of NH₃ and two alkanes, which it binds too weakly or not at all. In rev-vdW-DF2, 7 differences between them of over 0.2 eV (0.61 on average) were 25% off, and 100% had the right sign. So rev-vdW-DF2 missed our pass mark (0.2 eV and 25%, with differences under 50% off and 85% right in sign). Trends between faces are barely tested. No measured case had a halogen, a precursor or a large ligand, or was on Mo or a compound.", "A random 75 early fragments were searched again, about three times as hard and from another seed. In rev-vdW-DF2 that found a state over 0.1 eV lower (3% of a mean formation energy) in 6 of them, by at most 0.8 eV. The larger ones among them had had about 50 to 65 starts on PET-MAD, where later ones have 112."], "formation_energy_eV": {"reaction": "CH4(g) + NH3(g) → CH3NH* + 1.5 H2(g)", "rev-vdW-DF2": -0.21, "r²SCAN+rVV10": -0.24, "optB88-vdW": -0.25, "RPBE": 0.61, "range": "0.86 eV, 263% of their mean size (0.04 eV without RPBE)", "signs": "differ, but only by RPBE's"}, "in_rev-vdW-DF2": {"bonded": "N to 2 Si", "bonds_to_the_slab_Å": {"N5–Si(s)": [1.94, 2.0]}, "own_bonds_Å": {"C1–H2": 1.1, "C1–H3": 1.1, "C1–H4": 1.1, "C1–N5": 1.49, "N5–H6": 1.03}, "bader_charge_e": -0.75, "bader_charges_e": {"C1": 0.28, "H2": 0.03, "H3": 0.03, "H4": 0.03, "N5": -1.48, "H6": 0.36}, "work_function_eV": {"clean": 5.01, "with_it": 4.39}, "largest_move_of_a_slab_atom_Å": 0.26, "wavenumbers_cm-1": "100 145 175 282 363 422 916 974 1017 1107 1289 1385 1424 1433 2919 2994 3017 3235", "poses_and_their_eV_above_it_on_the_structures_mesh": [["N to 2 Si", 0.0], ["N to 2 Si", 0.04], ["N to 1 Si", 0.2], ["N to 1 Ni and 1 Si", 0.35]], "structure_Å": "C1 0.00 0.00 2.45; H2 -0.47 0.81 3.03; H3 -0.79 -0.66 2.06; H4 0.68 -0.58 3.08; N5 0.75 0.56 1.29; H6 1.50 1.17 1.65; Si(s) 1.77 -0.60 0.02; Si(s) -0.23 1.63 0.00"}, "run_times": ["a search for a fragment's poses with the learned potential PET-MAD (86 atoms): 251 s on 16 vCPUs (AMD EPYC).", "relaxations with a learned potential, and not DFT (86 atoms): 18 s on one shared H100.", "rev-vdW-DF2 relaxation of a slab, 6 runs (80 to 86 atoms): 40 to 366 s each on 16 vCPUs (AMD EPYC, Intel Xeon).", "rev-vdW-DF2 single point on a slab, with a search for lower electronic states, 3 runs (80 to 86 atoms): 25 to 288 s each on 16 vCPUs (AMD EPYC, Intel Xeon).", "r²SCAN+rVV10 single point on a slab, with a search for lower electronic states, 2 runs (80 to 86 atoms): 130 to 243 s each on 16 vCPUs (AMD EPYC, Intel Xeon).", "optB88-vdW single point on a slab, with a search for lower electronic states, 2 runs (80 to 86 atoms): 46 to 48 s each on 16 vCPUs (AMD EPYC, Intel Xeon).", "RPBE single point on a slab, with a search for lower electronic states, 2 runs (80 to 86 atoms): 28 to 143 s each on 16 vCPUs (AMD EPYC, Intel Xeon).", "rev-vdW-DF2 force constants of an adsorbate by finite differences in the DFT code (86 atoms): 1,192 s on 16 vCPUs (Intel Xeon)."]}